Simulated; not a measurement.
{"formula": "Mg2Ni3P", "space_group": "P6_3/mmc", "property": "electric field gradients and quadrupole couplings", "method": {"name": "r²SCAN", "program": "our DFT code", "known_error": "In our tests on 74 crystals, 83 quadrupole couplings of various elements lay typically 10% from the measured ones, and within 25% four times in five, though small ones can be far off."}, "notes": ["The gradients are for atoms at rest. Vzz is the tensor's principal value of largest size. A coupling is the size of eQVzz/h, for the isotope's tabulated quadrupole moment Q (Stone, IAEA, INDC(NDS)-0833, 2021).", "The gradient at Ni is less sure than the known error says. In our repeats of gradients over 0.3 × 10²¹ V/m² that passed our other checks, our DFT code's and VASP's sizes differed by over a quarter at 17 of 48 sites of Ni and 12 of 44 of Ir, against 4% of all others."], "caution": "Some of these results are doubtful; see the notes after them.", "structure": {"cell": {"a": 4.914, "c": 7.234}, "sites": [["Mg", "4f", "1/3", "2/3", 0.0615], ["Ni", "6h", 0.8327, 0.6654, 0.25], ["P", "2a", 0, 0, 0]], "relaxed_in": "r²SCAN", "starting_structure": "a calculated one from the Open Quantum Materials Database"}, "values": {"sites": {"Mg": {"Vzz_1e21_V_per_m2": -1.48, "asymmetry": 0.0, "Vzz_axis": "along c (towards a neighbouring Mg)", "isotope": "25Mg", "quadrupole_coupling_size_MHz": 7.13, "highest_NQR_line_MHz": 2.14}, "Ni": {"Vzz_1e21_V_per_m2": 3.82, "asymmetry": 0.64, "isotope": "61Ni", "quadrupole_coupling_size_MHz": 15.0, "highest_NQR_line_MHz": 7.98}, "P": {"Vzz_1e21_V_per_m2": -2.25, "asymmetry": 0.0}}}, "ground_state": {"method": "r²SCAN", "program": "our DFT code", "energy_above_hull_meV_per_atom": 0, "magnetic_order": "none"}, "notes_on_the_results": {"notes": ["At Ni and P, a coarser mesh of k-points may change the gradient by up to a quarter, or by 0.04 × 10²¹ V/m² where it is small."]}, "run_times": {"this_property": ["Our DFT code, r²SCAN single point with electric field gradients (12 atoms, 1,521 k-points): 9 s on 16 vCPUs (AMD EPYC).", "Our DFT code, r²SCAN single point with electric field gradients (12 atoms, 700 k-points): 17 s on 4 vCPUs (AMD EPYC).", "Together these used 3.5 vCPU-minutes."]}}